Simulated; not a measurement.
{"formula": "Pt2Ga13", "space_group": "P-1", "property": "plasma frequency and Fermi velocity", "method": {"name": "r²SCAN", "program": "The DFT code and BoltzTraP2 26.3.1", "known_error": "In our tests on 28 metals, its plasma frequencies missed the measured ones by 13% in the median and were mostly too high, most of all in the magnets Fe and FeSn, at 1.7 and 2.6 times the measured."}, "notes": ["BoltzTraP2 interpolated the bands from 9282 irreducible k-points. The sums over the Fermi surface are at 300 K, without spin–orbit coupling. The plasma frequency is Drude's, unscreened. All electrons are taken to have one mean free path λ, which isn't calculated. Correlations that make electrons heavier are left out."], "structure": {"cell": {"a": 5.724, "b": 6.484, "c": 7.766, "alpha": 74.46, "beta": 77.78, "gamma": 87.97}, "sites": [["Pt", "2i", 0.2003, 0.0659, 0.6804], ["Ga", "1a", 0, 0, 0], ["Ga", "2i", 0.0932, 0.1983, 0.359], ["Ga", "2i", 0.1016, 0.6361, 0.3387], ["Ga", "2i", 0.2194, 0.484, 0.0403], ["Ga", "2i", 0.4261, 0.3667, 0.7386], ["Ga", "2i", 0.4354, 0.7658, 0.5792], ["Ga", "2i", 0.4738, 0.8624, 0.9085]], "relaxed_in": "r²SCAN", "starting_structure": "a calculated one from the Alexandria database"}, "values": {"plasma_frequency_eV": 5.06, "rms_fermi_velocity_1e5_m_per_s": 7.76, "resistivity_times_mean_free_path_1e-16_ohm_m2": 16.0, "lowest_plasma_frequency_eV": 4.07, "highest_plasma_frequency_eV": 5.72, "resistivity_times_mean_free_path_along_best_axis_1e-16_ohm_m2": 13.0, "resistivity_times_mean_free_path_along_worst_axis_1e-16_ohm_m2": 22.2}, "ground_state": {"method": "r²SCAN", "program": "dft", "energy_above_hull_meV_per_atom": 83, "magnetic_order": "none"}, "notes_on_the_results": {"notes": ["The plasma frequency is 5.72 eV at 10° from a, 5.25 at 13° from the normal to the ab plane and 4.07 at 7° from the normal to the ac plane, with a root mean square of 5.06. On their own k-mesh, these sums have 0.29 states per eV and atom at the Fermi level.", "The resistivity times λ is 13.0 × 10⁻¹⁶ Ω m² at 18° from a, 15.3 at 17° from the normal to the ab plane and 22.2 at 10° from the normal to the ac plane, with a harmonic mean of 16.0."]}, "run_times": {"this_property": ["r²SCAN single point with band energies, 15 runs (15 atoms, 168 k-points): from 23 s (bands at 141 k-points) to 3.3 min (bands at 1,547 k-points) on 16 vCPUs, summing to 23 min.", "BoltzTraP2, band interpolation and Boltzmann transport, 3 runs (15 atoms, 7 bands): from 6 s (141 irreducible k-points) to 12 s (1,079 irreducible k-points) on 4 vCPUs (Intel Xeon), summing to 26 s.", "BoltzTraP2, band interpolation and Boltzmann transport, 2 runs (15 atoms, 7 bands): 22 s (3,222 irreducible k-points) and 1.9 min (9,282 irreducible k-points) on 32 vCPUs (AMD EPYC).", "Together these used 7.3 vCPU-hours."]}}